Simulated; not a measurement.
{"fragment": "H", "formula": "H", "covered_by": "NH*, 12 in the cell, or 8.9 a nm²", "face": "Ru(10-15)", "about": "Part of a network of reactions for the thermal atomic layer deposition of Ru on itself. The slab was cut from the crystal at rev-vdW-DF2's lattice (a = 2.711, c = 4.276 Å), and is 7.2 Å thick, with its lowest 50% of atoms held. It has narrow (0001) terraces, between steps of both close-packed sorts. In rev-vdW-DF2's tests of this slab with Cl, CO and an adatom, a finer k-mesh than the energies' moved an energy of adsorption by up to 0.01 eV (0.6%), a wider cell (where the site was the same) by 0.01 eV (0.6%), and more held layers by 0.13 eV (7.0%), where the percentages are of those energies' mean size.", "method": "Plane-wave PAW DFT in our DFT code. rev-vdW-DF2 made the structures and vibrations, from starts that learned potentials proposed, and r²SCAN+rVV10, optB88-vdW and RPBE are single points on those structures. optB88-vdW is close kin to rev-vdW-DF2, so their agreement shows little. RPBE has no dispersion, so it binds large fragments too weakly, to the slab and to each other. A star marks what is adsorbed. Energies are electronic, with no zero-point energy unless they say so. PET-MAD ran with D3 dispersion. The slab is Ru80, with its lowest 40 atoms held, in a cell of 1.35 nm² by 22.5 Å, with a dipole correction. Its k-mesh is 2×2 shifted for structures and 3×3 for energies, which are extrapolated from a Gaussian smearing of 0.2 eV. Each energy had a search for lower electronic states. rev-vdW-DF2's also tested for a magnet, and the other methods have spin only where it found one. In a bond or a structure the slab's atoms are marked (s) and the layer's (l), and z is from the slab's highest atom under the layer alone. Atoms count as bonded within 1.22 times the sum of their covalent radii plus 0.1 Å, and hollows of different stacking aren't told apart. Wavenumbers are with the slab held still, so by the reduced mass the stretch of a bond to one of its atoms is too low, by up to about half where that atom is much the lighter. The layer is held still too, so the stretch of a heavy atom's bond to one of its light atoms can be several times too low. The layer's copies are spectators, and whatever the equation names is added to them. Every structure has that same count, which stay whole on the slab but are arranged anew, and its energy is taken against the layer alone, as its own search arranged it, which needn't be the lowest way. What is added can squeeze the spectators into the rest of a small cell, which can cost more than on a wide face at this coverage. Only a metal atom that is added, bare or in a complex, may bond to spectators, and not if one of its ligands is their like. Any other bond to one counts as another species, and so as another step. Whether such a layer would form, or last at a process's temperature, isn't tested here.", "the_layer_alone_in_rev-vdW-DF2": {"copies_by_their_bonds": {"N to 3 Ru": 8, "N to 4 Ru": 2, "N to 2 Ru": 2}}, "known_errors": ["Against 9 binding energies of H, O and small molecules on Ru, Rh and Ir, derived from measurements, the mean absolute error was 0.33 eV (29% of the mean size) in rev-vdW-DF2, 0.49 (43%) in r²SCAN+rVV10, 0.33 (29%) in optB88-vdW and 0.29 (25%) in RPBE. In rev-vdW-DF2, all of them were too strong. RPBE's error is mostly that of NH₃ and two alkanes, which it binds too weakly or not at all. In rev-vdW-DF2, 7 differences between them of over 0.2 eV (0.61 on average) were 25% off, and 100% had the right sign. So rev-vdW-DF2 missed our pass mark (0.2 eV and 25%, with differences under 50% off and 85% right in sign). Trends between faces are barely tested. No measured case had a halogen, a precursor or a large ligand, or was on Mo or a compound.", "That check is of clean faces. Among spectators only two values were checked, water's binding among O on Ru and CO's barrier to burning among O on Rh (with 0.44 of a layer, against the measured 0.5), and the mean absolute error was 0.18 eV (20% of the mean size) in rev-vdW-DF2, 0.33 (37%) in r²SCAN+rVV10, 0.18 (21%) in optB88-vdW and 0.27 (30%) in RPBE. These are too few for a pass.", "A lower arrangement may exist. A fragment that is no step's reactant has seldom had such a start.", "Of 161 random states and tops on covered faces, a search twice as long from another seed found one lower by over 0.1 eV for 29 (18%), by 1.12 eV at most, and only a higher one for 25. It found one for 1 of the 2 that had none.", "In 14 random cases with no spin in the narrower cells, VASP's r²SCAN+rVV10 gave the saddles' heights over their two ends within 0.008 eV of this program's on average (1.0% of their mean size), and 0.04 eV at worst."], "search": "The learned potential PET-MAD relaxed 64 starts, and then 32 changes to the lowest. Some were set aside, as a spectator broke up (2 starts); it bonded to a spectator (2 starts). Another learned potential relaxed the lowest again. DFT relaxed 5 of the proposed structures.", "reaction": "0.5 H2(g) → H*", "its_energy_eV": {"covered": {"rev-vdW-DF2": -0.49, "r²SCAN+rVV10": -0.58, "optB88-vdW": -0.46, "RPBE": -0.22, "range": "0.36 eV, 82% of their mean size (0.12 eV without RPBE)", "signs": "agree"}, "clean": {"rev-vdW-DF2": -0.64, "r²SCAN+rVV10": -0.76, "optB88-vdW": -0.61, "RPBE": -0.53}}, "rise_from_the_clean_face_eV": {"rev-vdW-DF2": 0.15, "r²SCAN+rVV10": 0.17, "optB88-vdW": 0.15, "RPBE": 0.3, "range": "0.15 eV, 78% of their mean size (0.02 eV without RPBE)", "signs": "agree"}, "in_rev-vdW-DF2": {"bonded": "H to 2 Ru", "bonded_on_the_clean_face": "H to 2 Ru", "bonds_to_the_slab_Å": {"H1–Ru(s)": [1.78, 1.82]}, "bader_charge_e": -0.25, "work_function_eV": {"the_layer_alone": 3.42, "with_it": 3.44}, "wavenumbers_cm-1": "418 982 1363", "to_the_nearest_spectators_Å": ["H1–N(l) 2.77", "H1–N(l) 2.83", "H1–N(l) 2.90"], "structure_Å": "H1 0.00 0.00 1.11; Ru(s) 0.59 -1.27 -0.06; Ru(s) 0.41 1.35 0.02; N(l) 2.30 1.48 0.66; N(l) -1.14 2.48 0.39; N(l) -0.58 -2.75 0.41"}, "run_times": ["a search for a fragment's layers with the learned potential PET-MAD (128 atoms): 2,091 s on 16 vCPUs (AMD EPYC).", "anneals by molecular dynamics, and relaxations with a learned potential, and not DFT (104 atoms): 143 s on one shared H100.", "relaxations with a learned potential, and not DFT, 2 runs (104 to 105 atoms): 1 to 2 s each on one shared H100.", "rev-vdW-DF2 relaxation of a slab in our DFT code, 10 runs (104 to 105 atoms): 97 to 176 s each on 16 vCPUs (AMD EPYC, Intel Xeon).", "rev-vdW-DF2 single point on a slab in our DFT code, with a search for lower electronic states, 3 runs (104 to 105 atoms): 117 to 1,566 s each on 16 vCPUs (AMD EPYC, Intel Xeon).", "a search for a fragment's poses with the learned potential PET-MAD (81 atoms): 66 s on 16 vCPUs (AMD EPYC).", "a search for a fragment's poses among spectators with the learned potential PET-MAD (105 atoms): 437 s on 16 vCPUs (Intel Xeon).", "r²SCAN+rVV10 single point on a slab in our DFT code, with a search for lower electronic states, 2 runs (104 to 105 atoms): 251 to 778 s each on 16 vCPUs (AMD EPYC, Intel Xeon).", "optB88-vdW single point on a slab in our DFT code, with a search for lower electronic states, 2 runs (104 to 105 atoms): 75 to 133 s each on 16 vCPUs (AMD EPYC, Intel Xeon).", "RPBE single point on a slab in our DFT code, with a search for lower electronic states, 2 runs (104 to 105 atoms): 80 to 126 s each on 16 vCPUs (Intel Xeon).", "rev-vdW-DF2 force constants of an adsorbate by finite differences in our DFT code (105 atoms): 137 s on 16 vCPUs (AMD EPYC)."]}